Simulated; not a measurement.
{"material": "amorphous SiO₂/largely crystalline HfO₂ with an oxide layer of 50% P and 50% Zr", "family": "dipole layers between amorphous silica and largely crystalline hafnia", "design": {"dopant": "Zr", "codopant": "P", "share": 50}, "added_cations_1e14_per_cm2": {"P": 3.63, "Zr": 3.63}, "method": "Learned potentials made this structure. NEP89 quenched the two films, and PET-MAD relaxed them, and then, with every mass set to 25 u, melted the middle of the stack at 5000 K, held it at 3200 K for 4.5 ps, cooled it to 1400 K in 9 ps and then to 100 K, and relaxed it. r²SCAN at 500 eV (PAW, Γ point, dipole correction) then relaxed it for up to 12 steps, towards 0.12 eV/Å. Atoms tagged 0 stayed where the potentials put them, and those tagged 2 moved as one body. The undoped stacks' and crystalline oxides' values were calculated beforehand in the DFT code, with the same PAW files. A threshold shift is the vacuum step of a blank, which is the same stack with a layer of HfO₂, less this stack's. In trials with P alone, no chain of bonds joined the silica to the hafnia in 3 of 16 cells. The shift of such a cell is that of two separate faces with the oxide between them, and not of a bonded gate stack.", "check_against_measurements": "This method missed its check: for six elements, differences between mean shifts were 0.32 V off, where 0.25 was allowed and predicting no change gives 0.44. That supports a large change's direction, and not its size. The other quantities are unchecked. No measured shift was compared for P. No measured shift was compared for Zr.", "limits": "There is no silicon channel, gate metal or fixed charge, and the layer was put at the interface by hand. The potentials have no explicit long-range electrostatics. PET-MAD's energies favour large dipoles more than r²SCAN's do, so it probably exaggerates differences between layers. The slab's free faces can set its gap. The melt's height is fixed by an assumed volume for each oxide, which the added thickness mostly repeats.", "note": "This is one small glass. Its step scatters from glass to glass by 0.6 to 1.2 V, depending on the layer, so only the mean of many is a prediction. A state's shares are as the DFT code divides it among the atoms, and another division would give other shares.", "zero_of_the_shifts": "The blank only adds HfO₂ to HfO₂, which should shift nothing, yet its vacuum step lies 0.26 ± 0.05 V from that of the stack with no layer, for an unknown cause. So the zero of these shifts is unsure by about that much, and those from the blank were mostly more negative than the measured ones.", "threshold_shift_of_all_cells_V": {"mean": -0.347, "standard_error": 0.082, "cells": 127, "mean_from_the_stack_with_no_layer": -0.082}, "r2SCAN": {"vacuum_step_hafnia_less_silica_eV": -1.841, "slab_gap_eV": 3.756, "highest_filled_state_shares": {"Si": 0.06, "O": 0.94, "Hf": 0.0, "P": 0.0, "Zr": 0.0}, "lowest_empty_state_shares": {"Si": 0.0, "O": 0.39, "Hf": 0.61, "P": 0.0, "Zr": 0.0}, "threshold_shift_V": -0.241, "largest_force_left_eV_per_angstrom": 0.112, "dopants": {"P": {"effective_coordination_number": 3.94, "oxygen_bond_angstrom": 1.535, "share_of_its_oxygens_on_Si": 0.25, "share_of_its_oxygens_on_Hf": 0.38}, "Zr": {"effective_coordination_number": 5.34, "oxygen_bond_angstrom": 2.087, "share_of_its_oxygens_on_Si": 0.18, "share_of_its_oxygens_on_Hf": 0.35}}, "Si_O_Si_bridges": 43, "oxygens_on_one_Si": 9, "O_O_bonds": 0}, "structure_from_the_learned_potentials": {"cell_angstrom": [10.5, 10.5, 30.0], "elements": "Si Si Si O O Si O Si O O O O O Si O Si O Si O O O Si O O Si O O O O O Si Si Si O Si Si O Si O O O O Si O Si O O O O O Si Si O O O Si Si O O O Si O O Si O O O O O O O O Hf O O O Hf O O O O O O O O O O O Hf Hf O O O O Hf O Hf Hf Hf Hf Hf O O O O Hf O Hf O Hf Hf O O O O Hf O O Hf O Hf Hf Hf O O Hf Hf O Hf Hf O O O O Hf O O O O O O O O O O P O O O O Zr O O O O Zr P O O O Zr P P O O Zr O O O O", "tags": "10000010011110101010001000001111110011000001101000111111111011110110100012221221221222211111122111212121121212221121112221122111221221211122122111111111111111111111111111", "positions_angstrom": [[4.396, 6.638, 11.962], [4.351, 6.326, 8.956], [2.448, 8.462, 8.107], [2.838, 4.144, 6.267], [7.627, 9.33, 5.41], [5.653, 1.527, 7.857], [5.134, 0.797, 9.158], [7.677, 0.293, 6.104], [6.146, 0.677, 6.537], [1.612, 5.681, 12.818], [6.118, 9.649, 13.3], [3.875, 6.53, 10.445], [5.842, 7.359, 12.015], [7.079, 5.138, 6.21], [7.478, 9.438, 11.1], [1.261, 4.443, 6.517], [2.109, 2.123, 9.069], [0.442, 7.311, 6.458], [4.853, 9.352, 10.809], [1.574, 8.473, 6.724], [0.241, 3.421, 5.716], [9.214, 2.897, 6.032], [10.305, 6.692, 10.639], [8.537, 1.519, 5.373], [8.112, 7.9, 6.04], [5.745, 7.101, 8.798], [7.882, 7.853, 7.66], [10.353, 6.924, 7.909], [9.667, 4.551, 11.921], [2.274, 7.066, 14.979], [10.5, 7.706, 9.369], [8.938, 10.053, 10.678], [9.003, 5.924, 11.186], [0.883, 8.35, 13.102], [7.291, 6.694, 8.65], [4.309, 4.074, 6.946], [4.126, 1.643, 13.605], [7.131, 9.796, 14.583], [3.362, 9.729, 8.455], [4.557, 2.524, 7.258], [8.149, 4.062, 5.648], [8.451, 0.153, 7.522], [8.473, 1.536, 8.39], [9.511, 8.945, 9.639], [4.026, 10.42, 9.884], [7.405, 5.312, 7.801], [1.484, 8.31, 9.411], [3.285, 7.091, 8.022], [7.002, 2.208, 8.46], [9.685, 7.836, 5.605], [6.083, 8.985, 11.813], [1.957, 7.18, 13.385], [7.927, 6.259, 10.049], [4.068, 5.07, 12.404], [9.871, 10.196, 12.006], [0.478, 9.954, 13.19], [2.923, 1.446, 12.514], [8.889, 0.994, 9.89], [1.75, 0.437, 13.006], [4.376, 4.826, 8.38], [2.522, 4.54, 12.069], [6.268, 9.644, 16.03], [2.326, 2.984, 12.425], [1.76, 3.583, 9.27], [0.984, 4.418, 8.137], [3.328, 0.823, 11.053], [10.447, 10.241, 14.687], [9.368, 2.627, 7.63], [8.12, 8.531, 14.65], [7.318, 6.586, 5.475], [1.026, 5.926, 5.879], [5.529, 4.662, 6.02], [1.243, 10.062, 20.485], [3.705, 6.39, 22.804], [6.192, 1.144, 24.563], [3.705, 9.89, 22.806], [5.77, 2.91, 20.368], [6.234, 6.39, 22.607], [0.987, 6.386, 22.628], [7.241, 4.363, 19.954], [6.191, 4.641, 24.561], [3.393, 1.136, 24.624], [4.652, 3.294, 18.831], [8.632, 8.138, 24.627], [0.947, 4.637, 24.584], [6.192, 8.146, 24.557], [8.962, 2.883, 22.812], [9.188, 8.596, 17.145], [9.252, 8.006, 19.112], [3.936, 7.942, 18.756], [0.123, 8.109, 20.856], [3.024, 6.474, 19.781], [4.985, 1.091, 21.003], [6.234, 9.897, 22.603], [2.244, 6.387, 24.207], [8.07, 6.804, 20.213], [1.184, 6.172, 20.546], [8.955, 4.79, 19.005], [10.079, 1.135, 23.107], [8.984, 1.002, 19.204], [7.485, 9.888, 24.191], [5.313, 8.141, 20.583], [0.989, 9.888, 22.626], [7.137, 1.463, 19.769], [4.983, 4.694, 21.065], [2.244, 2.886, 24.207], [10.481, 6.288, 18.986], [10.076, 4.635, 23.109], [10.111, 1.056, 20.994], [7.485, 6.388, 24.194], [2.244, 9.887, 24.208], [8.961, 9.886, 22.81], [2.753, 9.138, 19.674], [2.117, 1.312, 20.34], [6.236, 2.886, 22.604], [0.9, 2.825, 20.508], [5.277, 6.126, 18.51], [10.234, 4.676, 21.002], [7.484, 2.884, 24.193], [3.392, 8.137, 24.623], [4.823, 4.64, 23.088], [3.334, 4.727, 18.379], [6.219, 6.194, 20.416], [0.989, 2.881, 22.625], [3.707, 2.888, 22.808], [10.475, 10.145, 16.652], [6.202, 10.085, 20.384], [1.17, 1.268, 17.137], [4.822, 8.141, 23.085], [4.824, 1.14, 23.087], [10.37, 2.992, 15.88], [0.948, 8.139, 24.584], [8.631, 4.634, 24.625], [1.688, 3.708, 17.562], [10.078, 8.137, 23.109], [8.057, 9.591, 19.822], [9.86, 2.881, 19.143], [2.333, 2.652, 15.427], [0.948, 1.139, 24.584], [8.634, 1.134, 24.626], [0.285, 6.537, 16.367], [8.962, 6.387, 22.815], [3.391, 4.639, 24.622], [6.324, 3.035, 15.704], [2.641, 6.653, 17.376], [5.065, 9.939, 16.93], [2.062, 4.573, 10.485], [4.298, 4.364, 16.489], [8.317, 3.612, 13.866], [3.383, 7.611, 12.762], [8.707, 6.985, 15.826], [4.512, 0.822, 16.618], [8.19, 6.284, 17.749], [8.044, 5.999, 12.558], [8.053, 3.771, 17.37], [8.313, 2.426, 15.719], [8.911, 4.877, 13.322], [4.086, 8.785, 16.832], [10.465, 9.965, 18.89], [5.468, 9.818, 18.449], [6.33, 4.881, 16.887], [1.612, 7.234, 16.376], [1.236, 2.676, 16.5], [9.65, 5.672, 14.369], [6.947, 5.998, 15.482], [4.381, 2.491, 15.419], [2.125, 4.3, 20.054], [8.885, 0.957, 17.176], [7.731, 0.785, 14.678], [1.449, 8.724, 16.681]]}, "structure_after_r2SCAN": {"cell_angstrom": [10.5, 10.5, 30.0], "elements": "Si Si Si O O Si O Si O O O O O Si O Si O Si O O O Si O O Si O O O O O Si Si Si O Si Si O Si O O O O Si O Si O O O O O Si Si O O O Si Si O O O Si O O Si O O O O O O O O Hf O O O Hf O O O O O O O O O O O Hf Hf O O O O Hf O Hf Hf Hf Hf Hf O O O O Hf O Hf O Hf Hf O O O O Hf O O Hf O Hf Hf Hf O O Hf Hf O Hf Hf O O O O Hf O O O O O O O O O O P O O O O Zr O O O O Zr P O O O Zr P P O O Zr O O O O", "tags": "10000010011110101010001000001111110011000001101000111111111011110110100012221221221222211111122111212121121212221121112221122111221221211122122111111111111111111111111111", "positions_angstrom": [[4.423, 6.475, 11.919], [4.351, 6.326, 8.956], [2.448, 8.462, 8.107], [2.838, 4.144, 6.267], [7.627, 9.33, 5.41], [5.653, 1.527, 7.857], [5.156, 0.767, 9.151], [7.677, 0.293, 6.104], [6.146, 0.677, 6.537], [1.638, 5.532, 12.662], [5.952, 9.408, 13.216], [3.812, 6.474, 10.432], [5.866, 7.197, 11.867], [7.079, 5.138, 6.21], [7.418, 9.365, 11.036], [1.261, 4.443, 6.517], [1.602, 1.913, 9.087], [0.442, 7.311, 6.458], [4.8, 9.248, 10.742], [1.574, 8.473, 6.724], [0.241, 3.421, 5.716], [9.214, 2.897, 6.032], [10.322, 6.584, 10.607], [8.537, 1.519, 5.373], [8.112, 7.9, 6.04], [5.745, 7.101, 8.798], [7.882, 7.853, 7.66], [10.353, 6.924, 7.909], [9.622, 4.334, 11.72], [2.017, 6.931, 14.834], [10.51, 7.663, 9.378], [8.88, 9.989, 10.631], [9.011, 5.792, 11.11], [0.935, 8.198, 12.784], [7.291, 6.694, 8.65], [4.309, 4.074, 6.946], [4.091, 1.396, 13.479], [7.008, 9.435, 14.45], [3.362, 9.729, 8.455], [4.557, 2.524, 7.258], [8.149, 4.062, 5.648], [8.451, 0.153, 7.522], [8.473, 1.536, 8.39], [9.488, 8.873, 9.628], [4.038, 10.368, 9.842], [7.405, 5.312, 7.801], [1.485, 8.292, 9.413], [3.285, 7.091, 8.022], [7.002, 2.208, 8.46], [9.685, 7.836, 5.605], [6.034, 8.834, 11.704], [1.95, 7.03, 13.226], [7.941, 6.271, 10.03], [4.118, 4.889, 12.297], [9.795, 10.093, 11.963], [0.46, 9.755, 13.04], [2.859, 1.301, 12.421], [8.84, 0.95, 9.886], [1.688, 0.288, 12.883], [4.376, 4.826, 8.38], [2.568, 4.372, 11.981], [6.163, 9.207, 15.898], [2.309, 2.853, 12.422], [1.576, 3.419, 9.247], [0.984, 4.418, 8.137], [3.278, 0.782, 10.937], [10.435, 9.859, 14.559], [9.368, 2.627, 7.63], [7.997, 8.17, 14.41], [7.318, 6.586, 5.475], [1.026, 5.926, 5.879], [5.529, 4.662, 6.02], [0.908, 9.613, 20.26], [3.318, 5.932, 22.557], [5.806, 0.686, 24.316], [3.318, 9.431, 22.559], [5.392, 2.443, 20.1], [5.848, 5.932, 22.36], [0.601, 5.928, 22.381], [6.83, 3.908, 19.584], [5.805, 4.183, 24.314], [3.006, 0.678, 24.377], [4.239, 2.768, 18.59], [8.245, 7.68, 24.38], [0.56, 4.178, 24.337], [5.806, 7.688, 24.31], [8.575, 2.425, 22.565], [8.932, 8.212, 16.915], [8.9, 7.572, 18.876], [3.618, 7.522, 18.511], [-0.245, 7.662, 20.619], [2.695, 6.047, 19.549], [4.624, 0.628, 20.761], [5.847, 9.439, 22.356], [1.857, 5.929, 23.96], [7.747, 6.292, 19.968], [0.85, 5.738, 20.301], [8.637, 4.39, 18.8], [9.693, 0.677, 22.86], [8.635, 0.573, 18.992], [7.098, 9.43, 23.944], [4.963, 7.687, 20.369], [0.602, 9.43, 22.379], [6.769, 0.999, 19.525], [4.619, 4.234, 20.806], [1.857, 2.428, 23.96], [10.165, 5.862, 18.741], [9.69, 4.177, 22.862], [9.745, 0.623, 20.769], [7.098, 5.93, 23.947], [1.857, 9.429, 23.961], [8.575, 9.428, 22.563], [2.423, 8.687, 19.473], [1.755, 0.868, 20.129], [5.85, 2.428, 22.357], [0.552, 2.387, 20.272], [4.963, 5.729, 18.289], [9.874, 4.246, 20.762], [7.098, 2.426, 23.946], [3.005, 7.679, 24.376], [4.436, 4.182, 22.841], [3.05, 4.313, 18.167], [5.871, 5.737, 20.182], [0.602, 2.423, 22.378], [3.321, 2.43, 22.561], [10.235, 9.774, 16.502], [5.864, 9.629, 20.17], [0.928, 0.897, 17.021], [4.436, 7.683, 22.838], [4.438, 0.681, 22.84], [10.212, 2.537, 15.585], [0.561, 7.68, 24.337], [8.244, 4.176, 24.378], [1.421, 3.362, 17.291], [9.691, 7.679, 22.862], [7.716, 9.133, 19.601], [9.5, 2.454, 18.944], [2.183, 2.155, 15.281], [0.562, 0.681, 24.337], [8.248, 0.676, 24.379], [0.051, 6.22, 16.174], [8.575, 5.929, 22.568], [3.004, 4.181, 24.375], [6.169, 2.689, 15.537], [2.403, 6.232, 17.144], [4.882, 9.463, 16.704], [2.157, 4.352, 10.397], [4.107, 3.994, 16.308], [8.161, 3.244, 13.555], [3.466, 7.409, 12.823], [8.506, 6.605, 15.591], [4.368, 0.357, 16.406], [7.876, 5.957, 17.516], [7.997, 5.732, 12.446], [7.931, 3.488, 17.069], [8.158, 2.092, 15.473], [8.811, 4.522, 13.119], [3.909, 8.317, 16.536], [10.129, 9.558, 18.689], [5.177, 9.313, 18.244], [6.139, 4.562, 16.648], [1.369, 6.922, 16.23], [1.041, 2.251, 16.29], [9.534, 5.211, 14.248], [6.746, 5.626, 15.205], [4.233, 2.112, 15.33], [1.764, 3.872, 19.814], [8.655, 0.607, 16.978], [7.65, 0.402, 14.526], [1.227, 8.36, 16.726]]}, "run_times": ["melt and quench of 2 cells with the learned potential PET-MAD, 64 runs (170 atoms): 2,089 to 5,265 s each on 4 vCPUs (AMD EPYC, Intel Xeon).", "r²SCAN relaxation, 128 runs (170 atoms): 126 to 1,198 s each on 16 vCPUs (AMD EPYC, Intel Xeon).", "HSE06 single point, 4 runs (170 atoms): 763 to 935 s each on 16 vCPUs (Intel Xeon)."]}